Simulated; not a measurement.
{"formula": "FeRh5Ga4", "space_group": "P4/mmm", "property": "orbital make-up of the electronic states", "method": {"name": "r²SCAN, with Löwdin's projections of the states", "program": "our DFT code", "known_error": "In our tests on 61 crystals, our DFT code and VASP agreed within 0.05 eV on a centre and 1 point on a share nine times in ten, but another choice of orbitals often changes a share by 10 to 60% of itself, and typically moves a centre by 0.1 eV, or by 0.3 for an early metal's d and 0.7 for a metal's p."}, "notes": ["Our DFT code projects the states on free atoms' orbitals, made orthogonal by Löwdin's method, and our own script averages over energy, so counts and shares are approximate.", "A shell's centre is the mean energy of the middle 80% of its filled states, over all its element's atoms, and its marks are the means around their 10% and 90% points. Its count includes its share of the bonds, so a formally empty shell has one too.", "Energies are from the Fermi level, and states are counted down to −12 eV, or −17 for Ga 4s and Ga 4p. A shell may have gaps between its marks, so its centre is a mean and needn't be a level. Weight in a distant band can pull a mark far out, and the centre too.", "Densities of states are of both spins, and are converged to about 5%, except beside narrow peaks and in dips. Those at the Fermi level are averaged over about 0.1 eV, so beside a steep edge they take in its tail.", "The rest of the states lies in shells that aren't named, such as most elements' outer s, or in no orbital, as between the atoms. Most metals' empty p shells aren't projected on, so their neighbours' counts and shares take in part of that weight.", "The remaining notes are on the crystal's structure and ground state.", "r²SCAN puts the magnetic metals Cr, Fe and Co too low in energy beside many of their compounds, so one that has been made can seem unstable, most of all where that element is among its competing phases.", "r²SCAN can give a metal moments that are too large, or that the real one lacks, and can choose the wrong order."], "values": {"filled_shells": {"Fe 3d": {"electrons_per_atom": 6.4, "centre_eV": -4.02, "lower_mark_eV": -5.7, "upper_mark_eV": -1.5}, "Rh 4d": {"electrons_per_atom": 8.4, "centre_eV": -3.25, "lower_mark_eV": -5.7, "upper_mark_eV": -1.6}, "Ga 4s": {"electrons_per_atom": 1.0, "centre_eV": -8.26, "lower_mark_eV": -10.4, "upper_mark_eV": -4.7}, "Ga 4p": {"electrons_per_atom": 2.1, "centre_eV": -4.88, "lower_mark_eV": -8.8, "upper_mark_eV": -1.8}}, "states_at_the_fermi_level_per_eV_per_atom": 0.31, "mean_states_per_eV_per_atom_in_ranges_from_the_fermi_level": {"−1.5 to 0 eV": 0.32, "−0.3 to 0 eV": 0.3, "0 to 0.3 eV": 0.5, "0 to 1.5 eV": 0.63}, "shares_at_the_fermi_level_percent": {"Rh 4d": 52, "Fe 3d": 22, "Ga 4p": 14, "Ga 4s": 6, "the rest": 5}, "states_at_the_fermi_level_per_eV_per_atom_of_its_element": {"Fe 3d": 0.7, "Rh 4d": 0.33, "Ga 4s": 0.048, "Ga 4p": 0.11}}, "structure": {"cell": {"a": 3, "c": 14.984}, "sites": [["Fe", "1a", 0, 0, 0], ["Rh", "1d", 0.5, 0.5, 0.5], ["Rh", "2h", 0.5, 0.5, 0.1005], ["Rh", "2h", 0.5, 0.5, 0.3004], ["Ga", "2g", 0, 0, 0.1979], ["Ga", "2g", 0, 0, 0.3995]], "relaxed_in": "r²SCAN", "starting_structure": "a calculated one from the Alexandria database"}, "ground_state": {"method": "r²SCAN", "program": "our DFT code", "energy_above_hull_meV_per_atom": 17, "magnetic_order": "antiferromagnetic"}, "notes_on_the_results": {"notes": ["Within 1.5 eV of the Fermi level the density of states, per eV and atom and averaged over about 0.1 eV, is highest (0.84) at +0.50 eV. It stays above half of that from +0.12 to +1.43 eV. Within 1.5 eV of the Fermi level it is lowest (0.19) at −0.60 eV."]}, "run_times": {"this_property": ["Our DFT code, r²SCAN single point with density of states (20 atoms, 432 k-points, 1,452-point k-mesh for the density of states, spin-polarised): 2.6 min on 16 vCPUs (AMD EPYC)."]}}